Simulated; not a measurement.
{"subject": "Diffusion of one Sn adatom at an A step (with a square microfacet) of Cu(111)", "series": ["Adatoms at an A step (with a square microfacet) of Cu(111), in which the adatom changes", "Sn adatoms at an A step (with a square microfacet) of metals' close-packed faces, in which the substrate's metal changes"], "substrate": "The cell has Cu₈₀ and one adatom, in 10.07 × 10.38 Å at 90°, and is 23.7 Å high. It was cut from the fcc crystal (a = 3.561 Å in r²SCAN+rVV10), with close-packed rows along x, and its lowest 40 atoms are held. The slab is the vicinal (3 2 2) face, whose straight steps have no kinks and lie only four or five rows apart. The clean slab was relaxed in each semilocal method, also from one random shake, which found nothing lower by over 0.02 eV. No other reconstruction was tried, whatever the real face does.", "method": {"r²SCAN+rVV10": "Plane-wave PAW in the DFT code, with a cutoff of 450 eV (the middle of a smooth one), 3 × 3 k-points centred on Γ, Gaussian smearing of 0.15 eV extrapolated to zero, and a dipole correction. Sites and saddles were run without spin, unless a test of each found a lower magnetic state. Each site and saddle is converged to 0.03 eV/Å on DFT's own forces, and each saddle's DFT curvature along its path is negative or nearly zero, unless a doubt says otherwise. Forces had an SCF tolerance of 1e-6 eV an atom, which is looser than the default. Each energy had the default, and the program's search for lower electronic states.", "PBEsol": "Converged in the same way at its own lattice constant (+0.1%), with a cutoff of 420 eV. Its points began at r²SCAN+rVV10's, and it had no search of its own for other sites or paths.", "RPBE": "Converged in the same way at its own lattice constant (+3.2%), with a cutoff of 420 eV. Its points began at r²SCAN+rVV10's, and it had no search of its own for other sites or paths.", "search": "The learned potential PET-MAD-S v1.6.0, corrected to this case's 24 r²SCAN+rVV10 points, proposed the structures. From 18 unlike places it found 5 sites and traced 3 paths between sites, and 1 exchange with one surface atom, of which DFT followed the lowest if it came within about 0.6 eV of the hops. Every energy here is DFT's, but which sites a saddle joins, and the stability of each point in other directions, rest on that corrected potential.", "left_out": "The energies have no zero-point or thermal part, and no spin–orbit coupling. The cell is neutral, and the surface has no defects but those named."}, "known_errors": ["Against 5 measured barriers along steps, r²SCAN+rVV10's median error is 35% (0.27 eV), and against 10 measured Ehrlich–Schwoebel barriers it is 0.15 eV (120% of their mean size), with 0.68 eV the worst. PBEsol's are 39% and 136%, and RPBE's 30% and 98%. Always guessing the median measured value would err by 18% and 0.05 eV (44%), so both miss our marks. It was noticed afterwards that one measured descent probably counts from a trap at the step's brink. Counted so, r²SCAN+rVV10's median error falls to 0.10 eV (85%), which still misses. Real steps have kinks, at which descent can be easier. On flat faces, mostly of metals, r²SCAN+rVV10's barriers have a median error of 26% against 87 measurements, which misses our mark of 20%.", "Against 26 measured adsorption energies of metal atoms, nearly all on metals, r²SCAN+rVV10's median error is 26% (0.53 eV; always guessing the measured median gives 15%), and it binds too strongly in 21. That misses our mark of 10%.", "A harder search from other starts, begun on another potential, was made for 7 random cases of this sort (1 slower one had not ended, and may do worse). It changed none of 27 barriers by over 0.03 eV, and 1 more had a value in only one of the searches. Rearranged structures are only met by chance, and it met one over 0.1 eV below the usual search's lowest in none of those cases.", "In 4 random cases at steps, one more layer with a finer k-mesh and more vacuum changed barriers by a mean of 0.02 eV (4% of their mean size) and at most 0.05 eV, and adsorption energies by a mean of 0.01 eV (1% or less of their mean size) and at most 0.01 eV. It changed one case's Ehrlich–Schwoebel barriers by more, from +0.09 to -0.06 eV by a hop, and from -0.07 to -0.16 by exchange. Wider terraces weren't tried. "], "meanings": "An adsorption energy is from the clean slab and the free atom, and is negative where the atom binds. The terrace's hop runs along the step, between the first and second rows behind the edge's own. A barrier for descending counts from the lowest site at the brink, or from the terrace's if the brink has none. An Ehrlich–Schwoebel barrier is the descent's saddle less that of the terrace's hop. In an exchange the adatom takes the place of an atom of the edge, and pushes it out to the step's foot. Exchange on the terrace and along the foot isn't covered, though on some (100) faces it is the terrace's easier move.", "energies_eV": {"barrier for hopping on the terrace": {"r²SCAN+rVV10": 0.041, "PBEsol": 0.04, "RPBE": 0.034}, "barrier for hopping along the step's foot": {"r²SCAN+rVV10": 0.237, "PBEsol": 0.233, "RPBE": 0.207}, "barrier for descending by a hop": {"r²SCAN+rVV10": 0.522, "PBEsol": 0.523, "RPBE": 0.456}, "Ehrlich–Schwoebel barrier, by a hop": {"r²SCAN+rVV10": 0.448, "PBEsol": 0.445, "RPBE": 0.378}, "barrier for descending by exchange": {"r²SCAN+rVV10": 0.224, "PBEsol": 0.23, "RPBE": 0.18}, "Ehrlich–Schwoebel barrier, by exchange": {"r²SCAN+rVV10": 0.15, "PBEsol": 0.151, "RPBE": 0.103}, "energy at the step's foot, from the terrace": {"r²SCAN+rVV10": -0.908, "PBEsol": -0.895, "RPBE": -0.723}, "adsorption energy at the step's foot": {"r²SCAN+rVV10": -4.539, "PBEsol": -4.632, "RPBE": -3.565}}, "agreement_between_methods": ["The barrier for hopping along the step's foot spans 0.030 eV among these 3 methods, or 13% of their mean size.", "The adsorption energy at the step's foot spans 1.067 eV among these 3 methods, or 25% of their mean size.", "Of descent by a hop and descent by exchange, descent by exchange is lower in r²SCAN+rVV10, PBEsol and RPBE.", "They agree on the sign of each energy that more than one of them gives."], "rates_per_second": {"about": "At 25, 100, 250 and 400 °C, for crossing one copy of that saddle from the site that its barrier counts from, by transition-state theory with no tunnelling or recrossing. Every method takes r²SCAN+rVV10's prefactors, which treat the adatom alone, on a held slab, as a quantum harmonic oscillator. The prefactors haven't been checked against measurements, and an error of 0.1 eV in a barrier changes a rate 49-fold at 25 °C and 5.6-fold at 400 °C.", "hopping on the terrace": {"prefactor": "1.2e12, 1.2e12, 1.2e12, 1.2e12 (from vibrations of 1.5, 1.6 and 4.2 THz at the site, and 2.0 and 4.2 THz across the saddle)", "note": "The barrier is under 3 kT from 25 °C in r²SCAN+rVV10, PBEsol and RPBE. The motion is then no longer by separate hops, and the rate is only a scale.", "r²SCAN+rVV10": "2.4e11, 3.3e11, 4.8e11, 5.9e11", "PBEsol": "2.5e11, 3.4e11, 4.9e11, 6.0e11", "RPBE": "3.2e11, 4.2e11, 5.6e11, 6.7e11", "fastest_over_slowest": "1.3, 1.2, 1.2, 1.1"}, "hopping along the step's foot": {"prefactor": "2.0e12, 2.0e12, 2.0e12, 2.0e12 (from vibrations of 1.9, 3.2 and 3.6 THz at the site, and 2.8 and 3.9 THz across the saddle)", "r²SCAN+rVV10": "2.0e8, 1.2e9, 1.0e10, 3.3e10", "PBEsol": "2.3e8, 1.4e9, 1.1e10, 3.6e10", "RPBE": "6.3e8, 3.2e9, 2.0e10, 5.6e10", "fastest_over_slowest": "3.2, 2.5, 1.9, 1.7"}, "descending by a hop": {"prefactor": "1.1e12, 1.1e12, 1.1e12, 1.1e12 (from vibrations of 1.6, 1.7 and 4.2 THz at the site, and 2.3 and 4.3 THz across the saddle)", "r²SCAN+rVV10": "1.7e3, 1.0e5, 1.1e7, 1.4e8", "PBEsol": "1.6e3, 9.8e4, 1.0e7, 1.4e8", "RPBE": "2.2e4, 7.9e5, 4.6e7, 4.4e8", "fastest_over_slowest": "14, 8, 4.4, 3.2"}, "descending by exchange": {"prefactor": "1.2e12, 1.2e12, 1.2e12, 1.2e12 (assumed to be that for hopping on the terrace, so these rates may be tenfold off or more)", "r²SCAN+rVV10": "2.0e8, 1.1e9, 8.3e9, 2.5e10", "PBEsol": "1.5e8, 9.4e8, 7.3e9, 2.3e10", "RPBE": "1.1e9, 4.4e9, 2.2e10, 5.4e10", "fastest_over_slowest": "7, 4.7, 3, 2.4"}}, "sites_and_saddles_in_r²SCAN+rVV10": {"terrace site": {"nearest_neighbours_A": "2 Cu at 2.57, 1 Cu at 2.59", "distance_beyond_the_edge's_row_A": -3.59, "height_over_the_edge's_row_A": 2.15, "most_displaced_atom_of_the_slab": "Cu, by 0.06 Å", "adatom's_Bader_charge_e": 0.37, "adatom's_Hirshfeld_moment_muB": 0.0, "change_in_the_work_function_eV": -0.17, "atoms_around_the_adatom_A": "Sn 0.00 0.00 0.00; Cu -1.30 0.26 -2.20; Cu 1.31 0.26 -2.20; Cu 0.01 -1.91 -1.74; Cu 0.00 2.35 -2.53; Cu -2.50 -1.85 -1.71; Cu 2.51 -1.85 -1.71"}, "saddle on the terrace": {"energy_over_the_terrace_site_eV": 0.041, "nearest_neighbours_A": "1 Cu at 2.52, 1 Cu at 2.53, 1 Cu at 2.83", "distance_beyond_the_edge's_row_A": -3.11, "height_over_the_edge's_row_A": 2.16, "most_displaced_atom_of_the_slab": "Cu, by 0.11 Å", "adatom's_Bader_charge_e": 0.37, "adatom's_Hirshfeld_moment_muB": 0.0, "change_in_the_work_function_eV": -0.17, "adatom's_rough_share_of_the_motion_along_the_path": 0.96, "atoms_around_the_adatom_A": "Sn 0.00 0.00 0.00; Cu 0.80 -1.47 -1.89; Cu -0.54 0.76 -2.34; Cu -1.74 -1.36 -1.77; Cu 1.98 0.71 -2.20; Cu -0.50 -3.49 -1.49; Cu -3.03 0.73 -2.26; Cu 0.75 2.84 -2.67; Cu 3.28 -1.40 -1.83; Cu -0.50 -1.12 -4.00"}, "site at the brink": {"energy_over_the_terrace_site_eV": -0.033, "nearest_neighbours_A": "2 Cu at 2.56, 1 Cu at 2.58", "distance_beyond_the_edge's_row_A": -1.34, "height_over_the_edge's_row_A": 2.12, "most_displaced_atom_of_the_slab": "Cu, by 0.11 Å", "adatom's_Bader_charge_e": 0.33, "adatom's_Hirshfeld_moment_muB": 0.0, "change_in_the_work_function_eV": -0.13, "atoms_around_the_adatom_A": "Sn 0.00 0.00 0.00; Cu -1.29 0.36 -2.18; Cu 1.30 0.36 -2.18; Cu 0.01 -1.84 -1.82; Cu -2.50 -1.72 -1.77; Cu 2.51 -1.72 -1.77; Cu 0.00 2.45 -2.55"}, "saddle of the descent by a hop": {"energy_over_the_terrace_site_eV": 0.489, "nearest_neighbours_A": "2 Cu at 2.47", "distance_beyond_the_edge's_row_A": 0.92, "height_over_the_edge's_row_A": 1.84, "most_displaced_atom_of_the_slab": "Cu, by 0.06 Å", "adatom's_Bader_charge_e": 0.37, "adatom's_Hirshfeld_moment_muB": 0.0, "change_in_the_work_function_eV": -0.17, "adatom's_rough_share_of_the_motion_along_the_path": 0.96, "atoms_around_the_adatom_A": "Sn 0.00 0.00 0.00; Cu -1.31 0.53 -2.02; Cu 1.32 0.53 -2.02; Cu 0.00 2.62 -2.28; Cu -1.26 -1.41 -3.55; Cu 1.26 -1.41 -3.55; Cu 0.00 0.73 -4.08"}, "saddle of the descent by exchange": {"energy_over_the_terrace_site_eV": 0.191, "nearest_neighbours_A": "1 Cu at 2.47, 1 Cu at 2.53, 1 Cu at 2.59, 1 Cu at 2.82", "distance_beyond_the_edge's_row_A": -0.68, "height_over_the_edge's_row_A": 1.67, "most_displaced_atom_of_the_slab": "Cu, by 1.04 Å, with its neighbours 1 Cu at 2.24, 1 Cu at 2.41, 1 Sn at 2.47, 1 Cu at 2.54 Å", "adatom's_Bader_charge_e": 0.25, "adatom's_Hirshfeld_moment_muB": 0.0, "change_in_the_work_function_eV": -0.09, "adatom's_rough_share_of_the_motion_along_the_path": 0.24, "atoms_around_the_adatom_A": "Sn 0.00 0.00 0.00; Cu -0.49 -1.96 -1.43; Cu 1.17 1.20 -1.90; Cu -1.40 1.16 -1.85; Cu 2.25 -0.96 -1.41; Cu -2.67 -0.92 -1.40; Cu 1.09 -0.81 -3.52; Cu -1.36 -0.81 -3.52; Cu -0.12 3.23 -2.28"}, "site at the step's foot": {"energy_over_the_terrace_site_eV": -0.908, "nearest_neighbours_A": "1 Cu at 2.61, 2 Cu at 2.65, 2 Cu at 2.68", "distance_beyond_the_edge's_row_A": 2.36, "height_over_the_edge's_row_A": 0.24, "most_displaced_atom_of_the_slab": "Cu, by 0.06 Å", "adatom's_Bader_charge_e": 0.28, "adatom's_Hirshfeld_moment_muB": 0.0, "change_in_the_work_function_eV": 0.02, "atoms_around_the_adatom_A": "Sn 0.00 0.00 0.00; Cu 0.00 -1.83 -1.86; Cu -1.27 2.24 -0.66; Cu 1.27 2.24 -0.66; Cu 1.30 0.32 -2.32; Cu -1.30 0.32 -2.32; Cu 2.51 -1.81 -1.87; Cu -2.52 -1.81 -1.87; Cu 0.00 2.46 -2.77"}, "saddle along the step's foot": {"energy_over_the_terrace_site_eV": -0.671, "nearest_neighbours_A": "1 Cu at 2.54, 1 Cu at 2.59, 2 Cu at 2.73", "distance_beyond_the_edge's_row_A": 2.63, "height_over_the_edge's_row_A": 0.22, "most_displaced_atom_of_the_slab": "Cu, by 0.17 Å", "adatom's_Bader_charge_e": 0.3, "adatom's_Hirshfeld_moment_muB": 0.0, "change_in_the_work_function_eV": 0.0, "adatom's_rough_share_of_the_motion_along_the_path": 0.94, "atoms_around_the_adatom_A": "Sn 0.00 0.00 0.00; Cu 0.00 0.61 -2.47; Cu 0.00 2.49 -0.70; Cu 1.25 -1.54 -1.87; Cu -1.25 -1.54 -1.87; Cu 2.51 0.58 -2.29; Cu -2.51 0.58 -2.29; Cu 2.50 2.48 -0.70; Cu -2.50 2.48 -0.71; Cu 0.00 -3.67 -1.49; Cu 1.26 2.74 -2.81; Cu -1.27 2.74 -2.81"}}, "clean_surface": {"work_function_eV": {"r²SCAN+rVV10": 4.75, "PBEsol": 4.77, "RPBE": 4.43}}, "free_atom": {"moment_muB": {"r²SCAN+rVV10": 2.0, "PBEsol": 2.0, "RPBE": 2.0}, "has_fractional_occupations_in": ["PBEsol"]}, "run_times": ["r²SCAN+rVV10 relaxation of a bulk metal in the DFT code (1 atoms): 8 s on 8 vCPUs (AMD EPYC).", "r²SCAN+rVV10 relaxation of a clean slab (80 atoms): 405 s on 16 vCPUs (AMD EPYC).", "search for sites and paths on the learned potential PET-MAD-S v1.6.0 (81 atoms): 188 s on 8 vCPUs (Intel Xeon).", "r²SCAN+rVV10 single points that steer the search in the DFT code, 3 runs (81 atoms): 16 to 24 s each on one H100.", "search for sites and paths on the learned potential PET-MAD-S v1.6.0, corrected to the DFT points so far, 3 runs (81 atoms): 133 to 397 s each on 8 vCPUs (AMD EPYC, Intel Xeon).", "r²SCAN+rVV10 points that settle a minimum, and its search for lower states, in the DFT code, 4 runs (81 atoms): 38 to 48 s each on one H100.", "r²SCAN+rVV10 points that settle a saddle, and its search for lower states, in the DFT code, 4 runs (81 atoms): 41 to 53 s each on one H100.", "r²SCAN+rVV10 single point of a clean slab, with the search for lower states, in the DFT code (80 atoms): 380 s on 16 vCPUs (AMD EPYC).", "r²SCAN+rVV10 states of a free atom in the DFT code (1 atoms): 148 s on 8 vCPUs (AMD EPYC).", "r²SCAN+rVV10 single points for the adatom's vibrations in the DFT code, 6 runs (81 atoms): 21 to 32 s each on one H100.", "PBEsol relaxation of a bulk metal in the DFT code (1 atoms): 7 s on 8 vCPUs (AMD EPYC).", "PBEsol relaxation of a clean slab, 2 runs (80 atoms): 28 to 211 s each on 16 vCPUs (AMD EPYC).", "PBEsol single point of a clean slab, with the search for lower states, in the DFT code (80 atoms): 246 s on 16 vCPUs (AMD EPYC).", "PBEsol states of a free atom in the DFT code (1 atoms): 70 s on 8 vCPUs (AMD EPYC).", "PBEsol points that settle a minimum, and its search for lower states, in the DFT code, 3 runs (81 atoms): 27 to 31 s each on one H100.", "PBEsol points that settle a saddle, and its search for lower states, in the DFT code, 4 runs (81 atoms): 29 to 44 s each on one H100.", "RPBE relaxation of a bulk metal in the DFT code (1 atoms): 6 s on 8 vCPUs (AMD EPYC).", "RPBE relaxation of a clean slab, 2 runs (80 atoms): 34 to 251 s each on 16 vCPUs (AMD EPYC).", "RPBE single point of a clean slab, with the search for lower states, in the DFT code (80 atoms): 239 s on 16 vCPUs (AMD EPYC).", "RPBE states of a free atom in the DFT code (1 atoms): 39 s on 8 vCPUs (AMD EPYC).", "RPBE points that settle a minimum, and its search for lower states, in the DFT code, 3 runs (81 atoms): 28 to 49 s each on one H100.", "RPBE points that settle a saddle, and its search for lower states, in the DFT code, 4 runs (81 atoms): 32 to 47 s each on one H100."]}